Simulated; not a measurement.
{"reaction": "Si(NEtMe)(OMe)3 → Si(NHMe)(OMe)3 + C2H4", "what": "Loss of an alkene from NEtMe in (ethylmethylamino)trimethoxysilane, in the gas", "ligands": {"NEtMe": "ethylmethylamido", "OMe": "methoxo", "NHMe": "methylamido"}, "about": "Each species is calculated as one uncharged molecule in vacuum, in its lowest form found, whatever its form in a real solid, liquid or vapour. Molecules are chosen to fill series, and some have never been made.", "series": ["Loss of an alkene from NEtMe in M(NEtMe)(OMe)3, in the gas", "Loss of an alkene from X in Si(OMe)3X, in the gas", "Loss of an alkene from NEtMe in Si(NEtMe)Z3, in the gas"], "method": {"program": "The DFT code, in Gaussian basis sets, with all electrons and scalar relativity (X2C).", "structures": "Shapes, conformers and spins were searched with the learned potential OrbMol-v2. The lowest few of each spin were then relaxed in PBE0-D3(BJ), which also gave the harmonic vibrations. That used x2c-TZVPPall on C and H, and the energies' basis on other atoms.", "energies": "Single points on those structures, each with a search for lower electronic states, in x2c-TZVPPall (quadruple zeta from K on) with added diffuse functions, and with no counterpoise correction. Open shells are unrestricted, and so is a singlet where that lowers it. Each species has the spin that is lowest in ωB97M-V, which is the main method. ωB97M(2) is a double hybrid.", "CCSD(T)": "On restricted Hartree–Fock orbitals, in x2c-TZVPPall, plus MP2's change on going to x2c-QZVPPall with added diffuse functions. Hf to Hg instead have cc-pwCVTZ-PP and cc-pwCVQZ-PP, with core potentials. The valence is correlated, with any shells just under it, and the rest is frozen. It isn't extrapolated to a complete basis.", "thermal_terms": "An ideal gas at 1 bar, of rigid rotors with PBE0-D3(BJ)'s unscaled harmonic vibrations. The entropy of modes under about 100 cm⁻¹ is damped by Grimme's formula. Only one conformer counts, so entropies and free energies of floppy molecules are rough. All the methods share these terms, and the spin–orbit shift.", "charges_and_bond_orders": "Intrinsic charges and spin populations come from the DFT code's own form of intrinsic atomic orbitals, and bond orders are Wiberg–Mayer indices in similar orbitals.", "spin_orbit_coupling": "Only degenerate radicals' first-order lowering is counted, from their PBE0 orbitals, or for a free atom from the DFT code's built-in PBE atom."}, "check_against_measurements": "This kind of step is unchecked, as the check had no such case. On 16 measured enthalpies of reductive elimination (of H2, CH4, SiH4 or a halogen, mostly from groups 13 and 14), ωB97M-V is off by a mean of 11 kJ/mol (3.7%), and passes the marks that were set beforehand.", "check_of_the_search": "Of 139 random reactions that were searched again, with 2.5 times the effort and other random starts, 0 of 263 species and 2 of 32 saddles came out over 4 kJ/mol lower. The largest fall in a barrier was 41 kJ/mol (13%). The reaction enthalpies moved by a mean of 0.1 kJ/mol (0.04%). That leaves out 1 whose repeat hadn't ended.", "products_less_reactants": {"enthalpy_at_298_K_kJ_per_mol": {"ωB97M-V": 78.9, "PBE0-D3(BJ)": 91.5, "r²SCAN-D4": 82.5, "ωB97M(2)": 80.5, "CCSD(T)": 75.4}, "agreement": "The 5 values agree on its sign. They span 16 kJ/mol, or 20% of ωB97M-V's.", "its_parts_kJ_per_mol": {"ωB97M-V electronic energy": 89.7, "spin–orbit shift": 0.0, "PBE0-D3(BJ) zero-point energy": -14.8, "heating to 298 K": 4.0}, "PBE0-D3(BJ)_entropy_at_298_K_J_per_mol_K": 174, "ωB97M-V_Gibbs_energy_at_1_bar_kJ_per_mol": {"298 K": 27, "500 K": -9, "700 K": -45}, "D3(BJ)_dispersion's_part_of_PBE0's_value_kJ_per_mol": 15.5}, "barrier": {"path": "One step, in the reactant's spin, in which a hydrogen moves from the alkyl group's second carbon to the ligand's donor atom, whose bond to that group breaks. No other mechanism was searched, and one may be faster.", "search": "It's the lowest found in 48 tries with the learned potential OrbMol-v2, refined in PBE0-D3(BJ). Only the potential's own saddle, which lies close by, was followed downhill to both sides.", "check_against_measurements": "This kind of step is unchecked, as the check had no such case. A check on 9 measured activation energies (of β-hydride elimination from alkyls of B, Al and Ga, and of the decay of SiH4, Si2H6 and GeH4) missed its marks, as only 5 gave a saddle in PBE0. With ωB97M-V added for such saddles, 9 of the same cases give one, and ωB97M-V is off by a mean of 10 kJ/mol (6.3%), and most on Si2H6, whose saddle lies under its products. Its changes between like molecules are 83% off, and too few are clear for a verdict.", "from_the_separate_reactants_to_the_saddle_without_tunnelling": {"enthalpy_at_298_K_kJ_per_mol": {"ωB97M-V": 286.1, "PBE0-D3(BJ)": 282.4, "r²SCAN-D4": 277.0, "ωB97M(2)": 287.4, "CCSD(T)": 286.3}, "agreement": "The 5 values agree on its sign. They span 10 kJ/mol, or 4% of ωB97M-V's.", "its_parts_kJ_per_mol": {"ωB97M-V electronic energy": 301.7, "spin–orbit shift": 0.0, "PBE0-D3(BJ) zero-point energy": -14.7, "heating to 298 K": -0.9}, "PBE0-D3(BJ)_entropy_at_298_K_J_per_mol_K": -8, "ωB97M-V_Gibbs_energy_at_1_bar_kJ_per_mol": {"298 K": 289, "500 K": 289, "700 K": 290}, "D3(BJ)_dispersion's_part_of_PBE0's_value_kJ_per_mol": -2.1}, "saddle_in_PBE0-D3(BJ)": {"imaginary_wavenumber_cm⁻¹": 807, "breaking": [{"bond": "C–H", "length_Å": 1.77, "order": 0.26}, {"bond": "N–C", "length_Å": 1.578, "order": 0.82}], "forming": [{"bond": "N–H", "length_Å": 1.123, "order": 0.58}], "moving_hydrogen's_intrinsic_charge_e": 0.3, "centre's_intrinsic_charge_e": 1.76, "atoms_Å": "Si 0.000 0.000 0.000; C 0.255 0.397 -3.735; C -0.799 0.436 -2.690; N -0.255 -0.616 -1.647; C -0.901 -1.928 -1.782; H 0.642 -0.596 -2.322; H -0.056 -0.065 -4.671; H 0.730 1.358 -3.925; H -1.803 0.090 -2.949; H -0.884 1.387 -2.159; H -0.381 -2.665 -1.173; H -1.943 -1.874 -1.471; H -0.846 -2.220 -2.833; C 1.033 -1.256 2.135; O 0.720 -1.237 0.756; H 0.130 -1.154 2.741; H 1.726 -0.451 2.394; H 1.505 -2.212 2.359; C -2.119 1.560 0.648; O -1.385 0.356 0.752; H -2.760 1.642 1.526; H -1.455 2.426 0.609; H -2.747 1.551 -0.246; C 2.128 1.480 -0.759; O 0.879 1.352 -0.094; H 2.895 0.887 -0.254; H 2.053 1.161 -1.802; H 2.415 2.530 -0.723"}}, "rates": {"method": "Transition-state theory for this one path, with no tunnelling or recrossing. It's capped where the step or its reverse would outrun the collisions of hard spheres 5 Å across. It's the forward rate alone, in the high-pressure limit, so a small molecule at a reactor's pressure can be far slower, and a surface far faster. The rates aren't checked against measurements, and an error of 10 kJ/mol changes one 8-fold at 300 °C. The methods share their entropies, whose error can be tenfold too, and isn't in the spread.", "200 °C": {"log10_of_the_rate_per_s": {"ωB97M-V": -18.9, "PBE0-D3(BJ)": -18.5, "r²SCAN-D4": -17.9, "ωB97M(2)": -19.1, "CCSD(T)": -19.0}, "spread_across_methods_in_powers_of_ten": 1.1, "in_ωB97M-V": {"set_by": "the saddle", "ΔH_kJ_per_mol": 286, "log10_of_the_prefactor_of_exp(−ΔH/RT)_per_s": 12.7}}, "300 °C": {"log10_of_the_rate_per_s": {"ωB97M-V": -13.3, "PBE0-D3(BJ)": -13.0, "r²SCAN-D4": -12.5, "ωB97M(2)": -13.4, "CCSD(T)": -13.3}, "spread_across_methods_in_powers_of_ten": 0.9, "in_ωB97M-V": {"set_by": "the saddle", "ΔH_kJ_per_mol": 286, "log10_of_the_prefactor_of_exp(−ΔH/RT)_per_s": 12.8}}, "400 °C": {"log10_of_the_rate_per_s": {"ωB97M-V": -9.3, "PBE0-D3(BJ)": -9.0, "r²SCAN-D4": -8.6, "ωB97M(2)": -9.4, "CCSD(T)": -9.3}, "spread_across_methods_in_powers_of_ten": 0.8, "in_ωB97M-V": {"set_by": "the saddle", "ΔH_kJ_per_mol": 286, "log10_of_the_prefactor_of_exp(−ΔH/RT)_per_s": 12.9}}}, "species": [{"species": "Si(NEtMe)(OMe)3", "name": "(ethylmethylamino)trimethoxysilane", "formula": "C6H17NO3Si", "spin": "singlet", "starts_relaxed": {"by the learned potential": 40, "by DFT, until clearly higher": 3}, "in_PBE0-D3(BJ)": {"bonds_to_the_centre": [{"ligand": "NEtMe", "count": 1, "distances_Å": {"Si–N": 1.699}, "bond_order": 0.84, "relaxed_force_constant_N_per_m": 458, "ligand's_intrinsic_charge_e": -0.35}, {"ligand": "OMe", "count": 3, "distances_Å": {"Si–O": 1.637}, "bond_order": 0.75, "relaxed_force_constant_N_per_m": 466, "ligand's_intrinsic_charge_e": -0.46}], "angles_degrees": {"N–Si–O": [107, 109, 117], "O–Si–O": [105, 106, 114]}, "centre's_charge_e": {"intrinsic": 1.74, "Bader": 3.24}, "dipole_moment_D": 0.83, "highest_filled_level_eV": -6.37, "orbital_gap_eV": 6.19, "zero_point_energy_kJ_per_mol": 631.4, "entropy_at_298_K_J_per_mol_K": 537, "strongest_harmonic_infrared_bands_[cm⁻¹,km/mol]": [[1054, 143], [1144, 315], [1153, 257], [1217, 294], [3120, 125]], "atoms_Å": "Si 0.000 0.000 0.000; C -3.011 1.912 -0.624; C -1.517 2.191 -0.691; N -0.717 1.059 -1.118; C -0.817 0.743 -2.523; H -3.410 1.612 -1.594; H -3.218 1.113 0.091; H -3.554 2.804 -0.305; H -1.160 2.509 0.290; H -1.328 3.027 -1.378; H -0.506 1.599 -3.136; H -1.836 0.474 -2.828; H -0.172 -0.100 -2.770; C 2.331 -0.203 -1.296; O 1.198 -0.831 -0.743; H 2.962 -0.970 -1.748; H 2.054 0.522 -2.069; H 2.910 0.319 -0.529; C -1.631 -2.120 -0.107; O -0.971 -1.140 0.656; H -0.917 -2.764 -0.629; H -2.228 -2.736 0.567; H -2.301 -1.667 -0.845; C 0.825 0.408 2.522; O 0.511 0.916 1.245; H 1.040 1.251 3.179; H -0.007 -0.165 2.936; H 1.708 -0.238 2.485"}}, {"species": "Si(NHMe)(OMe)3", "name": "trimethoxy(methylamino)silane", "formula": "C4H13NO3Si", "spin": "singlet", "starts_relaxed": {"by the learned potential": 32, "by DFT, until clearly higher": 3}, "in_PBE0-D3(BJ)": {"bonds_to_the_centre": [{"ligand": "NHMe", "count": 1, "distances_Å": {"Si–N": 1.693}, "bond_order": 0.86, "relaxed_force_constant_N_per_m": 463, "ligand's_intrinsic_charge_e": -0.36}, {"ligand": "OMe", "count": 3, "distances_Å": {"Si–O": 1.627}, "bond_order": 0.77, "relaxed_force_constant_N_per_m": 489, "ligand's_intrinsic_charge_e": -0.46}], "angles_degrees": {"N–Si–O": [107, 108, 117], "O–Si–O": [105, 106, 115]}, "centre's_charge_e": {"intrinsic": 1.75, "Bader": 3.25}, "dipole_moment_D": 1.11, "highest_filled_level_eV": -6.83, "orbital_gap_eV": 6.62, "zero_point_energy_kJ_per_mol": 482.4, "entropy_at_298_K_J_per_mol_K": 492, "strongest_harmonic_infrared_bands_[cm⁻¹,km/mol]": [[850, 152], [870, 143], [1150, 588], [1218, 298], [3018, 231]], "atoms_Å": "Si 0.000 0.000 0.000; C 1.940 1.102 1.691; N 1.448 0.012 0.877; H 2.709 1.698 1.188; H 1.112 1.767 1.937; H 2.354 0.738 2.635; H 2.125 -0.708 0.690; C -2.384 1.117 0.542; O -1.144 0.611 0.983; H -2.890 1.566 1.398; H -3.018 0.319 0.143; H -2.250 1.875 -0.233; C 0.767 0.684 -2.472; O -0.052 0.916 -1.351; H 0.535 -0.277 -2.939; H 0.589 1.479 -3.197; H 1.828 0.695 -2.201; C -0.450 -2.620 0.381; O -0.274 -1.533 -0.498; H 0.429 -2.774 1.014; H -0.613 -3.519 -0.215; H -1.317 -2.469 1.031"}}, {"species": "C2H4", "name": "ethylene", "formula": "C2H4", "smiles": "C=C", "spin": "singlet"}], "run_times": ["search over shapes, conformers and spins, with the learned potential OrbMol-v2, 3 runs (6 to 28 atoms): 14 to 134 s each on 4 vCPUs (AMD EPYC).", "PBE0-D3(BJ) relaxations and vibrations, in the DFT code (28 atoms): 166 s on 16 vCPUs (AMD EPYC).", "single points in four functionals, with PBE0's charges and bond orders, in the DFT code, 2 runs (28 atoms): 134 to 159 s each on 16 vCPUs (AMD EPYC).", "PBE0-D3(BJ) relaxations and vibrations, in the DFT code (22 atoms): 188 s on 8 vCPUs (AMD EPYC).", "single points in four functionals, with PBE0's charges and bond orders, in the DFT code (22 atoms): 103 s on 8 vCPUs (AMD EPYC).", "PBE0-D3(BJ) relaxations and vibrations, in the DFT code (6 atoms): 10 s on 4 vCPUs (AMD EPYC).", "single points in four functionals, with PBE0's charges and bond orders, in the DFT code (6 atoms): 17 s on 4 vCPUs (AMD EPYC).", "CCSD(T) in a triple-zeta basis, and MP2 in a quadruple-zeta one, in the DFT code, 2 runs (28 atoms): 38 to 47 s each on one H200.", "CCSD(T) in a triple-zeta basis, and MP2 in a quadruple-zeta one, in the DFT code (22 atoms): 308 s on 32 vCPUs (AMD EPYC).", "CCSD(T) in a triple-zeta basis, and MP2 in a quadruple-zeta one, in the DFT code (6 atoms): 5 s on 4 vCPUs (AMD EPYC).", "search for the saddle point, with the learned potential OrbMol-v2 (28 atoms): 635 s on 4 vCPUs (AMD EPYC).", "PBE0-D3(BJ) saddle search and vibrations, in the DFT code (28 atoms): 142 s on 16 vCPUs (AMD EPYC)."]}